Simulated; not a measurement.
{"formula": "Ca3PuBr8", "space_group": "R-3m", "property": "magnetic ordering temperature, exchange couplings and magnons", "method": {"name": "r²SCAN+rVV10 fit to collinear orders' energies, with a classical Monte Carlo", "program": "The DFT code and UppASD 6.0.2", "known_error": "Our tests had too few crystals with such spins to give its error."}, "notes": ["These values belong to the calculated collinear order, which may well not be the real one, and another order would have others.", "The couplings are from the energies of collinear orders, with the relaxed crystal held. 6 runs were made, in cells of up to 24 atoms. The k-meshes have 24 to 36 points.", "The Curie–Weiss temperature is much rougher than an ordering temperature, and can have the wrong sign where couplings compete.", "With the same couplings, quantum spins S would have mean-field and Curie–Weiss temperatures (S + 1)/S times as large as these classical ones.", "The remaining notes are on the crystal's structure and ground state.", "A partly filled 5f shell has several states in r²SCAN, and a calculation can end in one that is up to 0.1 eV per atom above the lowest, with another gap and another ranking of the magnetic orders. In our tests, r²SCAN put plutonium's dihalides, Pu₂Cl₅ and Pu₂Br₅ 50 to 150 meV per atom below mixtures of the metal and the trihalide. That is doubtful, since a study of the phase diagram of Pu and PuCl₃ found no lower chloride (Los Alamos report LADC-5728).", "r²SCAN puts the filled 5f levels of plutonium too high and the empty ones too low, so the real gap may be much wider than r²SCAN's, as it was by 1.5 to 2 eV in our tests of three dioxides.", "With spin–orbit coupling a gap in r²SCAN+rVV10 is usually too narrow, so it needn't be nearer the real one than the gap without.", "r²SCAN+rVV10 can choose the wrong magnetic order, or give one to a crystal that really has none."], "caution": "Some of these results are doubtful; see the notes after them.", "structure": {"cell": {"a": 8.582, "c": 18.539}, "sites": [["Ca", "9d", 0.5, 0, 0.5], ["Pu", "3b", 0, 0, 0.5], ["Br", "6c", 0, 0, 0.2502], ["Br", "18h", 0.1612, 0.8388, 0.0826]], "relaxed_in": "r²SCAN+rVV10", "starting_structure": "a calculated one from the Alexandria database"}, "values": {"curie_temperature_K": null}, "ground_state": {"method": "r²SCAN+rVV10", "program": "dft", "energy_above_hull_meV_per_atom": 23, "magnetic_order": "ferromagnetic", "kind_of_order_is_decided_in_this_method": false}, "notes_on_the_results": {"notes": ["Because of the f moments of Pu, none of the figures below is given as a value.", "They are fitted to E = −Σ J e·e over pairs of unit vectors, so a positive J favours parallel spins. There are 2 couplings, out to 8.6 Å, which take in those of longer bonds. The fit misses the energies by 0.01 meV per spin, where those energies span 1.5 meV per spin. The spins are Pu 6.0 μB, by the orders' net moments. Spin–orbit coupling is left out, and the functional describes the f moments of Pu badly, so what follows may be far from the truth.", "The chief couplings in meV, each with the first atom's number of such neighbours: Pu–Pu +0.09 (6 at 7.92 Å), +0.30 (6 at 8.58 Å).", "All of one atom's couplings add up to: Pu +2.32 meV.", "In the model this order is stable against every small turn, so no spiral, canting or other order lies lower.", "In a classical Monte Carlo (UppASD) it orders at 6.8 K, against 9.0 K in mean field. The order's stiffness depends on distant couplings, which stand in for all longer ones, so the Monte Carlo's figure is rough. The Curie–Weiss temperature is +9.0 K for these classical spins.", "Magnons, by UppASD's linear spin-wave theory without anisotropy: their band is 1.1 meV wide, and the stiffness D of ħω = Dq² is 7.9 meV Å², the geometric mean of three principal values that run from 3.5 to 12. That is an exchange stiffness A of 0.05 pJ/m. But the long waves depend too much on distant couplings for that to be given as a value.", "The remaining notes are on the crystal's structure and ground state.", "The ground state's moments on plutonium are the spins alone, without the orbital moments that spin–orbit coupling brings. The real moments on plutonium, and their order, may be quite different, or they may vanish.", "The magnetic order is undecided, since the lowest states are too close to rank with confidence. The spins lie 7.9 Å or more apart and hardly couple, so they would be paramagnetic at all but the lowest temperatures.", "The gap depends on the order: in r²SCAN+rVV10 and on the same k-points, another state, with opposed spins and no net moment, has a gap that is 0.11 eV wider."]}, "run_times": {"this_property": ["r²SCAN+rVV10 single point, 6 runs (24 atoms, spin-polarised): from 44 s (36 k-points) to 2.1 min (30 k-points) on 16 vCPUs (Intel Xeon), summing to 6.9 min.", "UppASD, classical Heisenberg Monte Carlo temperature scan with the model's ground state and spin waves (1 spin and 6 couplings per cell, supercells of some thousands of spins): 18 s on 16 vCPUs (AMD EPYC).", "Together these used 1.9 vCPU-hours."]}}